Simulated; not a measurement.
{"formula": "Y5PtSe4", "space_group": "I4/mmm", "property": "relaxed structure and formation energy", "method": {"name": "r²SCAN", "program": "dft", "known_error": "On compounds other than oxides and halides in our tests, it missed measured formation enthalpies by 0.06 eV per atom and volumes by 1.6% on average. Its competing phases and elements may have used any of our builds. Put on one zero, their energies agreed within 0.13 meV per atom in nine of ten, but about one magnetic run in fifty ended in another state."}, "notes": ["A learned potential took the relaxation's first steps, and DFT finished it. No distortion of lower symmetry was looked for, except any that an order of spins or orbitals brings, so the crystal may be unstable against one.", "The values with spin–orbit coupling rest on a further run, with no atom moved. All the others leave it out.", "The hull is built from a list of measured and predicted phases of these elements, in the same method. Most of those were relaxed by a learned potential and then loosely by DFT, which in a few left the potential's cell as it was.", "In our tests the cohesive energies of 22 transition metals missed by 0.4 eV per atom on average, and a compound carries its elements' errors in proportion.", "The states at the Fermi level are averaged over about 0.1 eV.", "A label such as Y1 counts that element's sites, in the structure's order.", "The formation energy is relative to hcp Y (ferromagnetic in r²SCAN, unlike the real metal; the moments lower that metal by about 40 meV per Y atom), fcc Pt and trigonal Se.", "Our list of phases has no other structure of this formula, so none was compared."], "values": {"formation_energy_eV_per_atom": -1.874, "energy_above_hull_meV_per_atom": 56, "cohesive_energy_eV_per_atom": 5.51, "band_gap_eV": 0.0, "states_at_fermi_level_per_eV_per_atom": 0.53, "unenhanced_sommerfeld_coefficient_mJ_per_K2_per_mol_of_atoms": 1.25, "density_g_per_cm3": 6.56, "volume_Å3_per_atom": 24.2, "magnetic_order": "none", "formation_energy_with_spin_orbit_eV_per_atom": -1.869, "band_gap_with_spin_orbit_eV": 0.0, "states_at_fermi_level_with_spin_orbit_per_eV_per_atom": 0.45, "dimensions_of_bonding": 3, "is_polar": false, "nearest_neighbours_Å": {"Y–Pt": 2.81, "Y–Se": 2.88}, "neighbours": {"Y1": "4 Pt at 2.87 Å and 2 Se at 3.10 Å", "Y2": "6 Se (4 at 2.88, 1 at 2.90 and 1 at 2.92 Å) [YSe₆ octahedron, angles 85 to 95°]", "Y3": "1 Pt at 2.81 Å and 5 Se (4 at 2.88 and 1 at 2.97 Å)", "Pt": "6 Y (2 at 2.81 and 4 at 2.87 Å) [octahedron]", "Se1": "6 Y (4 at 2.88, 1 at 2.92 and 1 at 3.10 Å)", "Se2": "6 Y (4 at 2.88, 1 at 2.90 and 1 at 2.97 Å)"}, "shortest_distances_of_other_pairs_Å": {"Y–Y": 3.91}, "lowest_mixture_of_other_formulas": [{"formula": "Y6PtSe5", "space_group": "C2/m", "share_of_atoms": 0.96, "formation_energy_eV_per_atom": -1.953, "structure_is_from": "Alexandria"}, {"formula": "YPt", "space_group": "Pnma", "share_of_atoms": 0.04, "formation_energy_eV_per_atom": -1.351, "structure_is_from": "the Materials Project"}], "energy_above_that_mixture_meV_per_atom": 56}, "structure": {"cell": {"a": 4.058, "c": 29.391}, "sites": [["Y", "2a", 0, 0, 0], ["Y", "4e", 0, 0, 0.2048], ["Y", "4e", 0, 0, 0.4045], ["Pt", "2b", 0, 0, 0.5], ["Se", "4e", 0, 0, 0.1053], ["Se", "4e", 0, 0, 0.3036]], "relaxed_in": "r²SCAN", "before_relaxation": {"source": "a calculated one from the Alexandria database", "space_group": "I4/mmm", "cell": {"a": 4.079, "c": 29.33}, "sites": [["Y", "2a", 0, 0, 0], ["Y", "4e", 0, 0, 0.2035], ["Y", "4e", 0, 0, 0.4026], ["Pt", "2b", 0, 0, 0.5], ["Se", "4e", 0, 0, 0.1042], ["Se", "4e", 0, 0, 0.3026]]}}, "notes_on_the_results": {"notes": ["Through its 2 Se, Y1 shares corners with 10 Y (Y–Se–Y 84 to 180°). Through its 6 Se, Y2 shares edges with 12 Y, and corners with 6 Y (Y–Se–Y 170 to 180°). Through its 5 Se, Y3 shares edges with 8 Y, and corners with 9 Y (Y–Se–Y 84 to 180°). That count leaves out Pt.", "No lower state came from starting with parallel or opposed spins."]}, "run_times": {"relaxation_and_ground_state": ["The learned potential PET-MAD, first guess at the structure, which DFT may not use (10 atoms): 12 s on 4 vCPUs (AMD EPYC).", "r²SCAN single point, 8 runs (10 atoms): from 10 s (144 k-points, light settings) to 23 s (144 k-points, spin-polarised, light settings) on 4 vCPUs (AMD EPYC), summing to 2.3 min.", "r²SCAN single point, 4 runs (20 atoms, spin-polarised, light settings): from 14 s to 29 s (both of those: 72 k-points) on 16 vCPUs (AMD EPYC), summing to 82 s.", "r²SCAN relaxation, 2 runs (10 atoms): 11 s (400 k-points, 4 steps) and 12 s (243 k-points, 5 steps) on 16 vCPUs (AMD EPYC).", "r²SCAN single point with band energies (10 atoms, 200 k-points, bands at 106 k-points): 10 s on 16 vCPUs (AMD EPYC).", "r²SCAN single point with density of states (10 atoms, 81 k-points, 648-point k-mesh for the density of states): 20 s on 4 vCPUs (AMD EPYC).", "r²SCAN+SOC single point with density of states (10 atoms, 81 k-points, 648-point k-mesh for the density of states): 20 s on 16 vCPUs (AMD EPYC).", "Together these used 47 vCPU-minutes."]}}